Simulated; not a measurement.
{"formula": "CdZn2Te3", "space_group": "Cc", "property": "point defect", "of": {"defect": "Cd on Zn's site", "site": ["Zn", "4a", 0.0008, 0.2542, 0.5026]}, "method": {"name": "r²SCAN+rVV10 supercell at one k-point, searched from several starting structures in PBEsol, corrected for its size, and set against HSE06's band edges", "program": "VASP 6.6.1, with our DFT code for the band edges and the permittivity, and pydefect 0.10.1 for the correction"}, "notes": ["Charges from +2 to −2 were calculated, in a supercell of 48 atoms whose images lie 11.6 Å apart. There, at one mean-value k-point, away from Γ, VASP relaxed 14 defect structures with PBEsol, and then, with r²SCAN+rVV10, the best at each charge that the defect held. A relaxation stops, often at its first step in the second functional, once it is predicted to gain under 4 meV more in the first or 8 meV in the second, and that gain is counted. One that runs out of steps may have up to 50 meV left. The size correction (after Kumagai and Oba) uses a static permittivity of 10.4 to 10.5 by axis. Of two sites it is on the one that is lowest at a charge of 0, by 0.02 eV in PBEsol. Its other charges were started only there, and on another site its levels may differ.", "An electron that might trap itself beside it wasn't sought. Only the nearest neighbours are listed, so longer bonds may be left out.", "The remaining notes are on the crystal's structure and ground state.", "The gap in r²SCAN+rVV10 is typically 20 to 30% too narrow, by our tests.", "With spin–orbit coupling a gap in r²SCAN+rVV10 is usually too narrow, so it needn't be nearer the real one than the gap without."], "structure": {"cell": {"a": 7.614, "b": 13.23, "c": 7.596, "beta": 109.18}, "sites": [["Cd", "4a", 0, 0.086, 0], ["Zn", "4a", 0.0006, 0.4169, 0.0019], ["Zn", "4a", 0.0008, 0.2542, 0.5026], ["Te", "4a", 0.1092, 0.4183, 0.3699], ["Te", "4a", 0.133, 0.2598, 0.8716], ["Te", "4a", 0.1357, 0.0927, 0.3904]], "relaxed_in": "r²SCAN+rVV10", "starting_structure": "a calculated one from the Alexandria database"}, "values": {"host_band_gap_eV": 2.01, "stable_charges": [0], "transition_levels": [], "formation_energy_with_fermi_level_at_valence_band_top_eV": {"0": 0.05}, "formation_energy_with_fermi_level_in_mid_gap_eV": 0.05, "growth_for_these_energies": {"favours_the_defect": "most", "chemical_potentials_from_elements_at_0_K_eV": {"Cd": 0.0, "Zn": -0.04}, "in_equilibrium_with": ["the phases into which the crystal would decompose, in its place", "solid CdTe from the Materials Project", "solid ZnTe from the Materials Project"]}}, "ground_state": {"method": "r²SCAN+rVV10", "program": "our DFT code", "energy_above_hull_meV_per_atom": 5, "magnetic_order": "none"}, "notes_on_the_results": {"notes": ["Aligned by the mean electrostatic potential, HSE06's valence-band top lies 0.25 eV below r²SCAN+rVV10's, and its conduction-band bottom 0.21 eV above r²SCAN+rVV10's, whose gap is 1.56 eV with the supercell's settings. These values leave out spin–orbit coupling, which narrows the ground state's gap by 0.27 eV. Unless it is said below, a deep level stays put while those edges move, so its depth changes by that edge's shift.", "The defect is neutral at every Fermi level, with no level in the gap.", "At a charge of 0, it has 4 Te at 2.79 Å, where Zn had 4 Te at 2.64 Å.", "These energies put the crystal 5 meV per atom above its competing phases of other formulas, which is within the functional's error, so it is taken as level with them, which narrows the chemical potentials' range or fixes them."], "on_the_method": {"known_error": "This sort of defect wasn't checked systematically, but donors' levels deeper than 0.1 eV were 0.4 eV from measured ones on average, and anion vacancies' 0.6 eV; formation energies were 0.5 eV off for Schottky and Frenkel pairs, nearly all in halides, and a like calculation of neutral oxygen vacancies was 0.8 eV off."}}, "run_times": {"this_property": ["Our DFT code, r²SCAN single point, 2 runs (12 atoms): 14 s (3×3×3 k-mesh) and 1.9 min (5×5×5 k-mesh) on 4 vCPUs.", "Our DFT code, r²SCAN single point with band energies (12 atoms, 3×3×3 k-mesh, bands at 72 k-points): 14 s on 16 vCPUs (AMD EPYC).", "Our DFT code, r²SCAN single point with band energies (12 atoms, 3×3×3 k-mesh, bands at 5 k-points): 17 s on 4 vCPUs (Intel Xeon Platinum 8488C).", "Our DFT code, HSE06 single point (12 atoms, 3×3×3 k-mesh): 80 s on 16 vCPUs (Intel Xeon).", "Our DFT code, r²SCAN single point with band energies (12 atoms, 4×4×4 k-mesh, bands at 4 k-points): 27 s on 4 vCPUs (Intel Xeon Platinum 8488C).", "Our DFT code, r²SCAN DFPT Γ-point phonons, permittivity and Born charges with their ground state (12 atoms, 36 k-points, 135-point k-mesh for the density and further k-points of its own for the field's response): 2.5 min on 16 vCPUs (AMD EPYC).", "pydefect, finite-size charge corrections, 11 runs: 2 to 3 s each on 4 vCPUs (AMD EPYC), summing to 23 s.", "Its runs, timed or not, include those on the perfect crystal, and any on an element, but not those behind its hull of competing phases."]}}